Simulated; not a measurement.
{"formula": "Ba(O2)3", "space_group": "C2/c", "property": "band gap", "method": {"name": "HSE06, without phonons or spin–orbit coupling", "program": "dft", "known_error": "We have no test on such magnets, and in our tests on 44 magnetic insulators of 3d metals HSE06 missed the measured gap by 0.7 eV on average."}, "notes": ["Coordinates of k are in the reciprocal axes of the conventional cell.", "The remaining notes are on the crystal's structure and ground state.", "A crystal with this formula and space group has been made, but this one began from another, predicted structure, and needn't have the same arrangement of atoms.", "r²SCAN can choose the wrong magnetic order, or give one to a crystal that really has none."], "caution": "The crystal's structure or ground state is in some doubt; see the notes after the results.", "values": {"band_gap_eV": 0.65, "gap_type": "indirect, but nearly direct", "valence_top_at": "zone-boundary point k = (0.5, 0.5, −0.5)", "conduction_bottom_at": "zone-boundary point k = (0.5, 0.5, 0)", "least_direct_gap_eV": 0.67, "least_direct_gap_at": "zone-boundary point k = (0.5, 0.5, −0.5)", "sizes_of_the_largest_moments_within_atomic_spheres_μB": {"O": 0.47}}, "structure": {"cell": {"a": 6.618, "b": 11.213, "c": 6.761, "beta": 93.74}, "sites": [["Ba", "4e", 0, 0.1706, 0.25], ["O", "8f", 0.1763, 0.0403, 0.6212], ["O", "8f", 0.1713, 0.263, 0.9373], ["O", "8f", 0.2099, 0.3762, 0.4281]], "relaxed_in": "r²SCAN", "starting_structure": "a calculated one from the Alexandria database"}, "ground_state": {"method": "r²SCAN", "program": "dft", "energy_above_hull_meV_per_atom": 99, "band_gap_eV": 0.26, "magnetic_order": "antiferromagnetic", "kind_of_order_is_decided_in_this_method": false}, "notes_on_the_results": {"notes": ["The remaining notes are on the crystal's structure and ground state.", "Started from a learned potential's guess instead, DFT relaxes the crystal into another form, with space group C2/c and 16.90 Å³ per atom, which is 3 meV per atom lower.", "Another structure of this formula, one from the Materials Project in space group Pbca, lies 27 meV per atom below the crystal."]}, "run_times": {"this_property": ["HSE06 single point with band energies, 2 runs (14 atoms, 32 k-points, spin-polarised): 39 s (bands at 7 k-points) and 41 s (bands at 2 k-points) on 16 vCPUs (AMD EPYC)."]}}